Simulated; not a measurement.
{"formula": "CsHgZnF6", "space_group": "Imma", "property": "plasma frequency and Fermi velocity", "method": {"name": "r²SCAN", "program": "The DFT code and BoltzTraP2 26.3.1", "known_error": "In our tests on 28 metals, its plasma frequencies missed the measured ones by 13% in the median and were mostly too high, most of all in the magnets Fe and FeSn, at 1.7 and 2.6 times the measured."}, "notes": ["BoltzTraP2 interpolated the bands from 280 irreducible k-points. The sums over the Fermi surface are at 300 K, without spin–orbit coupling. The plasma frequency is Drude's, unscreened. All electrons are taken to have one mean free path λ, which isn't calculated. Correlations that make electrons heavier are left out.", "These are the figures of the magnetic order that is given, and can change much with that order.", "The remaining notes are on the crystal's structure and ground state.", "Without a U, r²SCAN can turn an insulating oxide or halide with moments into a metal.", "r²SCAN can give a metal moments that are too large, or that the real one lacks, and can choose the wrong order."], "caution": "Some of these results are doubtful; see the notes after them.", "values": {"plasma_frequency_eV": 1.43, "rms_fermi_velocity_1e5_m_per_s": 2.21, "resistivity_times_mean_free_path_1e-16_ohm_m2": 58.5, "lowest_plasma_frequency_eV": 1.37, "highest_plasma_frequency_eV": 1.52, "resistivity_times_mean_free_path_along_best_axis_1e-16_ohm_m2": 53.9, "resistivity_times_mean_free_path_along_worst_axis_1e-16_ohm_m2": 61.9, "spin_polarisation_of_current_percent": -92}, "structure": {"cell": {"a": 7.533, "b": 7.9, "c": 10.608}, "sites": [["Cs", "4e", 0, 0.25, 0.595], ["Hg", "4a", 0, 0, 0], ["Zn", "4c", 0.25, 0.25, 0.25], ["F", "4e", 0, 0.25, 0.2894], ["F", "4e", 0, 0.25, 0.9005], ["F", "16j", 0.2236, 0.0712, 0.1196]], "relaxed_in": "r²SCAN", "starting_structure": "a calculated one from the Alexandria database"}, "ground_state": {"method": "r²SCAN", "program": "dft", "energy_above_hull_meV_per_atom": 18, "magnetic_order": "ferromagnetic", "kind_of_order_is_decided_in_this_method": false}, "notes_on_the_results": {"notes": ["The plasma frequency is 1.52 eV along b, 1.40 along a and 1.37 along c, with a root mean square of 1.43.", "The resistivity times λ is 53.9 × 10⁻¹⁶ Ω m² along b, 60.4 along a and 61.9 along c, with a harmonic mean of 58.5.", "The mean plasma frequency is 0.29 eV for the majority spin and 1.40 eV for the minority spin, which add in squares. In these sums the two spins have 0.04 and 0.24 states per eV and atom, with root-mean-square velocities of 1.14 and 2.35 × 10⁵ m/s. With one relaxation time, the current's spin polarisation is 92%, in favour of the minority spin.", "In this method it has few carriers, whose number rests on a slight overlap of the bands, so these figures are only rough.", "The remaining notes are on the crystal's structure and ground state.", "The magnetic order is undecided, since the lowest states are too close to rank with confidence."]}, "run_times": {"this_property": ["r²SCAN single point with band energies, 5 runs (18 atoms, 300 k-points, spin-polarised): from 20 s (bands at 46 k-points) to 84 s (bands at 320 k-points) on 16 vCPUs, summing to 4.2 min.", "BoltzTraP2, band interpolation and Boltzmann transport, 3 runs (18 atoms, 8 bands): from 3 s (46 irreducible k-points) to 4 s (125 irreducible k-points) on 4 vCPUs (AMD EPYC), summing to 10 s.", "Together these used 67 vCPU-minutes."]}}